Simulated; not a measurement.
{"formula": "Na2BiSbO4", "space_group": "C2", "property": "band gap", "method": {"name": "HSE06, without phonons or spin–orbit coupling, but for the values that name the coupling", "program": "dft", "known_error": "In our tests on 31 oxides and halides of Zn, Cd, Ga, In, Ge, Sn or Sb, HSE06's gap was nearly always narrower than the measured one, by 0.55 eV on average."}, "notes": ["The change that spin–orbit coupling makes to the gap is from HSE06 made self-consistent with it.", "Coordinates of k are in the reciprocal axes of the conventional cell."], "values": {"band_gap_eV": 2.03, "gap_type": "direct", "valence_top_at": "zone-boundary point k = (0, 1, 0)", "conduction_bottom_at": "zone-boundary point k = (0, 1, 0)", "least_direct_gap_eV": 2.03, "band_gap_with_spin_orbit_eV": 1.92, "gap_type_with_spin_orbit": "indirect", "least_direct_gap_with_spin_orbit_eV": 1.97}, "structure": {"cell": {"a": 7.497, "b": 7.384, "c": 5.721, "beta": 128.71}, "sites": [["Na", "2a", 0, 0, 0], ["Na", "2b", 0, 0.2464, 0.5], ["Bi", "2a", 0, 0.5149, 0], ["Sb", "2b", 0, 0.7466, 0.5], ["O", "4c", 0.2053, 0.5766, 0.5078], ["O", "4c", 0.2039, 0.7056, 0.989]], "relaxed_in": "r²SCAN", "starting_structure": "a calculated one from the Open Quantum Materials Database"}, "ground_state": {"method": "r²SCAN", "program": "dft", "energy_above_hull_meV_per_atom": 57, "band_gap_eV": 1.53, "band_gap_with_spin_orbit_eV": 1.41, "magnetic_order": "none"}, "run_times": {"this_property": ["HSE06 single point with band energies (8 atoms, 75 k-points, bands at 2 k-points): 19 s on 16 vCPUs (Intel Xeon).", "HSE06 single point with band energies (8 atoms, 32 k-points, bands at 2 k-points): 11 s on 16 vCPUs (Intel Xeon).", "HSE06+SOC single point with band energies (8 atoms, 32 k-points, bands at 2 k-points): 2.3 min on 16 vCPUs (Intel Xeon).", "Together these used 44 vCPU-minutes."]}}